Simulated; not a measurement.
{"material": "amorphous Si₀.₉Al₀.₁O₁.₆₇N₀.₁₉ on InP", "family": "amorphous insulators on silicon, germanium and other cubic channels", "design": {"channel": "InP", "host": "Si", "guest": "Al", "share": 0.1, "nitrogen": 0.1}, "what": "one periodic stack of amorphous Si₀.₉Al₀.₁O₁.₆₇N₀.₁₉ and InP(001), with two interfaces", "formula": "Al6In48N12O107P40Si52", "method": "A stack is periodic, with two abrupt interfaces on InP(001), and has no native oxide, interlayer, hydrogen or fixed charge. Both of the channel's faces end in In. The insulator has just enough extra anions to take the electrons of the faces' cut bonds. The insulator was melted and quenched between the faces by the learned potential PET-MAD, with every mass set to 25 u, under restraints that keep the channel whole, its back bonds free of anions, the anions apart and the film unpolarised. Then r²SCAN relaxed it for up to about eight steps at one k-point, with the channel's inner planes held, and lined up the two sides by the potentials at their atoms. The insulator's edges are medians over 6 cells of the glass alone, which PET-MAD quenched and r²SCAN relaxed. They are from PBE0 with 1/ε∞ of exact exchange, in one snapshot of PET-MAD's zero-point and 300 K vibrations. The channel's edges are HSE06's at r²SCAN's lattice, with the valence edge raised as spin–orbit coupling raises r²SCAN's. The code is our DFT code, but for the channel's lattice and spin–orbit shift and the glass's ε∞, which are VASP's.", "check_against_measurements": {"summary": "This method failed its check, against internal photoemission from one group on 12 channels and photoemission from seven groups on silicon. Between channels, a change in the insulator's conduction edge over the channel's valence edge was 0.68 eV off (root mean square), where 0.5 was allowed and predicting no change gives 0.70. A change of insulator was 0.69 eV off for electrons, against 0.64, and 0.87 for holes, against 0.92. Without silica, both were about twice as far off as predicting no change. Against internal photoemission, the conduction edges of insulators other than silica lay 0.5 eV too low on silicon, on average, and 0.5 eV too high on germanium. Barriers for holes were 0.7 eV too high on average, and Al₂O₃'s and HfO₂'s on silicon 0.9 to 2.3 eV too high. Nine of the alloy channels weren't compared, SiGe among them. The channel's gap, which the barrier for electrons subtracts, is unchecked, as are the density, the permittivity and the bonds.", "properties": {}}, "caveats": ["The potential feels no long-range field, and it sets where the ions near the interface end up, and so the interface's dipole. Melting eight pairs again in r²SCAN moved their mean barriers by up to 0.7 eV, and the standard errors leave that out.", "A stack has a gap if r²SCAN gives it over 0.3 eV at its one k-point. The others are averaged in, and the mean is unsound if they are the majority.", "By our own rule, a cell is partly crystallised if its cations' strongest Bragg peak is over half a perfect crystal's. Glassy ones have 0.15 to 0.4 of it, and some lie between.", "The hybrid's gaps of these glasses can miss those of real films by about 2 eV either way. Silica's is 9.9 eV against a measured 8.9 (Afanas'ev and Stesmans, 2000)."], "this_stack": {"electron_barrier_ev": 4.245, "hole_barrier_ev": 2.519, "r2scan_gap_at_one_k_point_ev": 1.278}, "mean_of_all_stacks": {"electron_barrier_ev": 4.374, "hole_barrier_ev": 2.39, "percent_with_a_gap": 50.0}, "partly_crystallised": false, "strongest_bragg_peak_of_the_cations": 0.175, "mean_atom_of_the_channel_faces": {"bonds_to_insulator_anions": 2.188, "bonds_to_insulator_cations": 0.312, "bonds_along_the_face": 0.0, "share_with_under_four_bonds": 0.062}, "largest_force_left_ev_angstrom": 0.107, "quench_ps": 13.8, "structure_from_learned_potential": {"lattice_angstrom": [[11.81, 0.0, 0.0], [0.0, 11.81, 0.0], [0.0, 0.0, 32.84]], "sites_fractional": [["In", 0.0279, 0.0212, 0.4251], ["In", 0.2582, 0.2725, 0.4525], ["In", 0.0139, 0.5159, 0.4439], ["In", 0.2773, 0.7512, 0.4561], ["In", 0.4925, 0.9809, 0.4444], ["In", 0.7235, 0.2046, 0.4582], ["In", 0.4815, 0.4775, 0.4604], ["In", 0.7797, 0.7893, 0.4545], ["P", 0.1297, 0.3773, 0.404], ["P", 0.375, 0.1284, 0.4074], ["P", 0.1536, 0.8679, 0.4019], ["P", 0.3845, 0.6176, 0.4086], ["P", 0.6239, 0.3643, 0.4136], ["P", 0.8704, 0.1461, 0.4018], ["P", 0.6308, 0.8648, 0.4034], ["P", 0.8702, 0.6358, 0.4068], ["In", 0.0045, 0.2607, 0.3577], ["In", 0.2608, 0.0068, 0.3579], ["In", 0.004, 0.7523, 0.3604], ["In", 0.2551, 0.506, 0.3603], ["In", 0.5039, 0.2509, 0.3614], ["In", 0.7517, 0.0021, 0.3599], ["In", 0.4987, 0.7438, 0.3602], ["In", 0.7461, 0.4971, 0.3638], ["P", 0.125, 0.125, 0.3147], ["P", 0.375, 0.375, 0.3147], ["P", 0.125, 0.625, 0.3147], ["P", 0.375, 0.875, 0.3147], ["P", 0.625, 0.125, 0.3147], ["P", 0.875, 0.375, 0.3147], ["P", 0.625, 0.625, 0.3147], ["P", 0.875, 0.875, 0.3147], ["In", 0.0, 0.0, 0.2697], ["In", 0.25, 0.25, 0.2697], ["In", 0.0, 0.5, 0.2697], ["In", 0.25, 0.75, 0.2697], ["In", 0.5, 0.0, 0.2697], ["In", 0.75, 0.25, 0.2697], ["In", 0.5, 0.5, 0.2697], ["In", 0.75, 0.75, 0.2697], ["P", 0.125, 0.375, 0.2248], ["P", 0.375, 0.125, 0.2248], ["P", 0.125, 0.875, 0.2248], ["P", 0.375, 0.625, 0.2248], ["P", 0.625, 0.375, 0.2248], ["P", 0.875, 0.125, 0.2248], ["P", 0.625, 0.875, 0.2248], ["P", 0.875, 0.625, 0.2248], ["In", 0.0, 0.25, 0.1798], ["In", 0.25, 0.0, 0.1798], ["In", 0.0, 0.75, 0.1798], ["In", 0.25, 0.5, 0.1798], ["In", 0.5, 0.25, 0.1798], ["In", 0.75, 0.0, 0.1798], ["In", 0.5, 0.75, 0.1798], ["In", 0.75, 0.5, 0.1798], ["P", 0.125, 0.125, 0.1349], ["P", 0.375, 0.375, 0.1349], ["P", 0.125, 0.625, 0.1349], ["P", 0.375, 0.875, 0.1349], ["P", 0.625, 0.125, 0.1349], ["P", 0.875, 0.375, 0.1349], ["P", 0.625, 0.625, 0.1349], ["P", 0.875, 0.875, 0.1349], ["In", 0.9911, 0.0111, 0.0917], ["In", 0.2419, 0.2636, 0.0898], ["In", 0.9933, 0.5008, 0.0889], ["In", 0.2551, 0.745, 0.0925], ["In", 0.5004, 0.0015, 0.0908], ["In", 0.749, 0.2532, 0.0896], ["In", 0.4972, 0.5016, 0.09], ["In", 0.7539, 0.7454, 0.0913], ["P", 0.1108, 0.3726, 0.0396], ["P", 0.3902, 0.1532, 0.05], ["P", 0.1391, 0.8901, 0.0545], ["P", 0.3644, 0.6258, 0.0415], ["P", 0.6194, 0.3752, 0.0465], ["P", 0.881, 0.1362, 0.0429], ["P", 0.6186, 0.863, 0.0497], ["P", 0.8866, 0.6404, 0.0437], ["In", 0.0335, 0.2236, 0.9852], ["In", 0.2677, 0.0174, 0.0143], ["In", 0.014, 0.8087, 0.0033], ["In", 0.1934, 0.5418, 0.0012], ["In", 0.4765, 0.2652, 0.9905], ["In", 0.7438, 0.9996, 0.0112], ["In", 0.4844, 0.766, 0.9979], ["In", 0.7376, 0.522, 0.0101], ["O", 0.6094, 0.5989, 0.5783], ["O", 0.3674, 0.1705, 0.685], ["Si", 0.1083, 0.8691, 0.8033], ["O", 0.6757, 0.2957, 0.8254], ["O", 0.3201, 0.2997, 0.9639], ["O", 0.9611, 0.6967, 0.6509], ["O", 0.3619, 0.1518, 0.8608], ["N", 0.0199, 0.8972, 0.9436], ["O", 0.2107, 0.7397, 0.5249], ["O", 0.5994, 0.6761, 0.7957], ["O", 0.4216, 0.9695, 0.6615], ["N", 0.7792, 0.776, 0.5982], ["O", 0.7701, 0.1426, 0.9009], ["Si", 0.2589, 0.5329, 0.6688], ["Si", 0.6914, 0.5556, 0.6921], ["O", 0.4239, 0.5029, 0.7591], ["O", 0.6433, 0.5685, 0.961], ["O", 0.5065, 0.0035, 0.5296], ["O", 0.093, 0.077, 0.5729], ["O", 0.9425, 0.46, 0.496], ["O", 0.3317, 0.8856, 0.899], ["Al", 0.4387, 0.7882, 0.9049], ["O", 0.7874, 0.9723, 0.7473], ["Si", 0.151, 0.8924, 0.7146], ["Si", 0.0307, 0.1255, 0.8153], ["O", 0.7539, 0.0416, 0.8215], ["N", 0.9778, 0.1263, 0.9358], ["O", 0.0521, 0.4279, 0.8562], ["Si", 0.3411, 0.3001, 0.5285], ["O", 0.5299, 0.2665, 0.8844], ["O", 0.8984, 0.4794, 0.5757], ["Si", 0.4294, 0.5252, 0.7098], ["Si", 0.9013, 0.5422, 0.5321], ["O", 0.7964, 0.1298, 0.5986], ["O", 0.1511, 0.8649, 0.5885], ["Si", 0.2457, 0.9383, 0.8676], ["Si", 0.9525, 0.1908, 0.7278], ["O", 0.8903, 0.725, 0.9298], ["Si", 0.2753, 0.2478, 0.8422], ["O", 0.8981, 0.3288, 0.6339], ["Si", 0.6197, 0.017, 0.8299], ["O", 0.344, 0.6257, 0.6913], ["Al", 0.1877, 0.6699, 0.8583], ["O", 0.6239, 0.9643, 0.6915], ["Si", 0.356, 0.037, 0.6968], ["Si", 0.2104, 0.3737, 0.6083], ["O", 0.5136, 0.4407, 0.831], ["O", 0.6424, 0.411, 0.5351], ["N", 0.8331, 0.873, 0.6771], ["Si", 0.0786, 0.0242, 0.9342], ["Si", 0.1596, 0.2825, 0.7653], ["O", 0.6713, 0.7858, 0.7315], ["O", 0.1105, 0.6563, 0.4663], ["O", 0.438, 0.0975, 0.934], ["O", 0.0495, 0.0484, 0.4879], ["O", 0.5915, 0.8953, 0.8117], ["O", 0.0225, 0.9327, 0.7212], ["Si", 0.3621, 0.5776, 0.9196], ["O", 0.5304, 0.8604, 0.9392], ["O", 0.3196, 0.64, 0.8794], ["O", 0.7226, 0.2208, 0.6662], ["O", 0.9543, 0.5178, 0.9352], ["Si", 0.8128, 0.3236, 0.6726], ["O", 0.8186, 0.7216, 0.7862], ["Si", 0.6379, 0.0431, 0.5238], ["N", 0.3525, 0.4248, 0.6844], ["O", 0.4001, 0.6888, 0.946], ["O", 0.2417, 0.9625, 0.5222], ["O", 0.9082, 0.2684, 0.5543], ["Si", 0.5055, 0.9892, 0.9564], ["O", 0.394, 0.0063, 0.7424], ["O", 0.0841, 0.3622, 0.5901], ["O", 0.2141, 0.2942, 0.6496], ["N", 0.9298, 0.1406, 0.7763], ["O", 0.8297, 0.8453, 0.5143], ["O", 0.7403, 0.6587, 0.6645], ["O", 0.1569, 0.0187, 0.892], ["Si", 0.7016, 0.6885, 0.7643], ["N", 0.3507, 0.3926, 0.4876], ["O", 0.1051, 0.4032, 0.7767], ["O", 0.2941, 0.9833, 0.8251], ["O", 0.3737, 0.8364, 0.5637], ["O", 0.5239, 0.3087, 0.7662], ["Si", 0.0498, 0.6706, 0.6883], ["O", 0.6486, 0.0386, 0.4734], ["Si", 0.6978, 0.0351, 0.9145], ["Al", 0.3469, 0.9213, 0.7811], ["O", 0.9575, 0.554, 0.7991], ["Si", 0.9402, 0.9514, 0.4998], ["Si", 0.7265, 0.898, 0.7123], ["O", 0.7755, 0.5917, 0.5226], ["O", 0.9153, 0.0996, 0.6927], ["O", 0.7133, 0.1781, 0.7587], ["O", 0.4064, 0.7934, 0.7941], ["Si", 0.471, 0.8663, 0.5304], ["Si", 0.5997, 0.29, 0.5511], ["O", 0.082, 0.6616, 0.9741], ["Si", 0.8089, 0.8729, 0.5634], ["O", 0.5946, 0.3484, 0.9587], ["N", 0.6904, 0.1871, 0.5279], ["O", 0.4224, 0.8494, 0.4825], ["Si", 0.6443, 0.552, 0.5342], ["O", 0.5945, 0.0644, 0.6243], ["O", 0.2579, 0.4995, 0.9391], ["Si", 0.4447, 0.4003, 0.7909], ["O", 0.6633, 0.4433, 0.8907], ["Si", 0.5243, 0.774, 0.8175], ["O", 0.2372, 0.5058, 0.6209], ["N", 0.6378, 0.0461, 0.9624], ["O", 0.9925, 0.6468, 0.5362], ["Si", 0.8269, 0.16, 0.5516], ["N", 0.2458, 0.2036, 0.5106], ["Si", 0.9426, 0.6726, 0.7765], ["O", 0.5806, 0.7949, 0.541], ["Si", 0.6155, 0.2272, 0.7877], ["Si", 0.8996, 0.1852, 0.8987], ["Al", 0.1595, 0.0853, 0.5245], ["O", 0.2551, 0.325, 0.8832], ["O", 0.8676, 0.067, 0.5184], ["O", 0.0823, 0.661, 0.8933], ["O", 0.7084, 0.9691, 0.5568], ["Al", 0.9987, 0.4087, 0.9043], ["O", 0.1983, 0.8771, 0.7633], ["O", 0.7849, 0.9255, 0.9116], ["O", 0.5704, 0.588, 0.4951], ["N", 0.5836, 0.0377, 0.8796], ["O", 0.6223, 0.2725, 0.599], ["O", 0.1438, 0.7723, 0.692], ["O", 0.8845, 0.3034, 0.7139], ["O", 0.0569, 0.9892, 0.8137], ["O", 0.0356, 0.8467, 0.5037], ["O", 0.7448, 0.4401, 0.6758], ["O", 0.3354, 0.3345, 0.8102], ["O", 0.1755, 0.8234, 0.8451], ["O", 0.4662, 0.4925, 0.9178], ["Si", 0.2413, 0.3559, 0.9306], ["Si", 0.9428, 0.9682, 0.6824], ["Si", 0.9486, 0.3583, 0.5898], ["O", 0.7258, 0.5726, 0.7395], ["Si", 0.3019, 0.291, 0.6889], ["O", 0.2715, 0.2915, 0.7376], ["O", 0.4196, 0.946, 0.993], ["Si", 0.0735, 0.49, 0.8136], ["O", 0.9621, 0.1533, 0.856], ["O", 0.5183, 0.7459, 0.8647], ["Si", 0.2424, 0.8569, 0.5518], ["O", 0.4737, 0.2565, 0.5376], ["O", 0.3021, 0.3432, 0.5738], ["O", 0.8926, 0.9305, 0.4521], ["O", 0.0224, 0.7713, 0.7945], ["O", 0.0225, 0.9669, 0.6424], ["O", 0.5649, 0.8342, 0.6262], ["N", 0.1591, 0.2032, 0.8112], ["Si", 0.8316, 0.75, 0.6462], ["Si", 0.0536, 0.963, 0.5948], ["O", 0.9717, 0.6612, 0.7285], ["O", 0.106, 0.3446, 0.9391], ["O", 0.8394, 0.8646, 0.9872], ["O", 0.5493, 0.1163, 0.806], ["O", 0.5546, 0.5488, 0.6922], ["Al", 0.6229, 0.743, 0.5901], ["Si", 0.6817, 0.1681, 0.6237], ["Si", 0.5522, 0.9516, 0.6493], ["Si", 0.7986, 0.0807, 0.777], ["Si", 0.4778, 0.1405, 0.8876], ["Si", 0.8806, 0.8607, 0.9388], ["O", 0.1286, 0.5585, 0.6841], ["O", 0.1705, 0.5853, 0.8165], ["O", 0.085, 0.2174, 0.7304], ["O", 0.2257, 0.9881, 0.6935], ["Si", 0.078, 0.7195, 0.5091], ["O", 0.1587, 0.0786, 0.9716], ["Si", 0.5988, 0.3631, 0.8585], ["O", 0.8884, 0.3174, 0.9053], ["Si", 0.5954, 0.4648, 0.9335], ["Si", 0.0025, 0.643, 0.9313], ["O", 0.9354, 0.9253, 0.5718]]}, "structure_after_r2scan": {"lattice_angstrom": [[11.81, 0.0, 0.0], [0.0, 11.81, 0.0], [0.0, 0.0, 32.84]], "sites_fractional": [["In", 0.0233, 0.0138, 0.4259], ["In", 0.2527, 0.269, 0.4505], ["In", 0.0098, 0.509, 0.4426], ["In", 0.2725, 0.7439, 0.4542], ["In", 0.4853, 0.9766, 0.4449], ["In", 0.7261, 0.1981, 0.4569], ["In", 0.4773, 0.472, 0.4605], ["In", 0.7751, 0.7859, 0.4512], ["P", 0.1269, 0.3748, 0.4021], ["P", 0.3731, 0.1263, 0.407], ["P", 0.1529, 0.8653, 0.4016], ["P", 0.3837, 0.613, 0.4078], ["P", 0.6242, 0.3604, 0.4142], ["P", 0.8713, 0.1422, 0.4009], ["P", 0.6245, 0.8641, 0.4024], ["P", 0.8683, 0.6325, 0.4058], ["In", 0.0022, 0.2576, 0.3568], ["In", 0.259, 0.0054, 0.3578], ["In", 0.0024, 0.7503, 0.3605], ["In", 0.2539, 0.5044, 0.3598], ["In", 0.5035, 0.2497, 0.3618], ["In", 0.7489, 0.9996, 0.3599], ["In", 0.4959, 0.7412, 0.3597], ["In", 0.7434, 0.4936, 0.3638], ["P", 0.125, 0.125, 0.3147], ["P", 0.375, 0.375, 0.3147], ["P", 0.125, 0.625, 0.3147], ["P", 0.375, 0.875, 0.3147], ["P", 0.625, 0.125, 0.3147], ["P", 0.875, 0.375, 0.3147], ["P", 0.625, 0.625, 0.3147], ["P", 0.875, 0.875, 0.3147], ["In", 0.0, 0.0, 0.2697], ["In", 0.25, 0.25, 0.2697], ["In", 0.0, 0.5, 0.2697], ["In", 0.25, 0.75, 0.2697], ["In", 0.5, 0.0, 0.2697], ["In", 0.75, 0.25, 0.2697], ["In", 0.5, 0.5, 0.2697], ["In", 0.75, 0.75, 0.2697], ["P", 0.125, 0.375, 0.2248], ["P", 0.375, 0.125, 0.2248], ["P", 0.125, 0.875, 0.2248], ["P", 0.375, 0.625, 0.2248], ["P", 0.625, 0.375, 0.2248], ["P", 0.875, 0.125, 0.2248], ["P", 0.625, 0.875, 0.2248], ["P", 0.875, 0.625, 0.2248], ["In", 0.0, 0.25, 0.1798], ["In", 0.25, 0.0, 0.1798], ["In", 0.0, 0.75, 0.1798], ["In", 0.25, 0.5, 0.1798], ["In", 0.5, 0.25, 0.1798], ["In", 0.75, 0.0, 0.1798], ["In", 0.5, 0.75, 0.1798], ["In", 0.75, 0.5, 0.1798], ["P", 0.125, 0.125, 0.1349], ["P", 0.375, 0.375, 0.1349], ["P", 0.125, 0.625, 0.1349], ["P", 0.375, 0.875, 0.1349], ["P", 0.625, 0.125, 0.1349], ["P", 0.875, 0.375, 0.1349], ["P", 0.625, 0.625, 0.1349], ["P", 0.875, 0.875, 0.1349], ["In", 0.9905, 0.0108, 0.0905], ["In", 0.2425, 0.263, 0.0887], ["In", 0.9937, 0.4999, 0.0881], ["In", 0.2543, 0.7453, 0.0915], ["In", 0.4995, 0.0016, 0.0902], ["In", 0.7488, 0.2536, 0.0884], ["In", 0.4993, 0.4994, 0.0886], ["In", 0.7525, 0.7459, 0.0903], ["P", 0.1079, 0.3683, 0.0379], ["P", 0.3916, 0.1531, 0.0479], ["P", 0.1368, 0.8887, 0.0527], ["P", 0.3617, 0.6228, 0.04], ["P", 0.6193, 0.3732, 0.0433], ["P", 0.8779, 0.1338, 0.0405], ["P", 0.6139, 0.861, 0.0482], ["P", 0.8858, 0.6394, 0.0425], ["In", 0.0308, 0.2176, 0.9824], ["In", 0.2651, 0.0178, 0.0129], ["In", 0.0114, 0.8019, 0.0016], ["In", 0.1927, 0.535, 0.9985], ["In", 0.4771, 0.2574, 0.9858], ["In", 0.7399, 0.9949, 0.0087], ["In", 0.4771, 0.7643, 0.9961], ["In", 0.742, 0.5179, 0.0057], ["O", 0.6078, 0.5909, 0.5777], ["O", 0.3582, 0.1573, 0.6799], ["Si", 0.1007, 0.8582, 0.8003], ["O", 0.6706, 0.2823, 0.8204], ["O", 0.3176, 0.2905, 0.9611], ["O", 0.9548, 0.6864, 0.648], ["O", 0.3581, 0.1425, 0.8568], ["N", 0.016, 0.8912, 0.9428], ["O", 0.2059, 0.7333, 0.5229], ["O", 0.5906, 0.6635, 0.7927], ["O", 0.4163, 0.9558, 0.6593], ["N", 0.778, 0.7707, 0.5955], ["O", 0.7667, 0.1362, 0.8981], ["Si", 0.2504, 0.5202, 0.6652], ["Si", 0.6842, 0.5446, 0.6872], ["O", 0.4204, 0.4895, 0.7537], ["O", 0.6513, 0.5576, 0.9553], ["O", 0.5017, 0.9947, 0.5253], ["O", 0.0894, 0.0729, 0.5716], ["O", 0.9369, 0.4498, 0.4939], ["O", 0.3247, 0.8741, 0.8959], ["Al", 0.4345, 0.7804, 0.9022], ["O", 0.7849, 0.9565, 0.7458], ["Si", 0.1443, 0.8798, 0.7114], ["Si", 0.0253, 0.1155, 0.812], ["O", 0.7504, 0.0313, 0.819], ["N", 0.9749, 0.1207, 0.9329], ["O", 0.0538, 0.4214, 0.8533], ["Si", 0.3353, 0.2927, 0.5265], ["O", 0.526, 0.2578, 0.8803], ["O", 0.8957, 0.4699, 0.574], ["Si", 0.4236, 0.5113, 0.7044], ["Si", 0.8974, 0.5325, 0.5302], ["O", 0.7887, 0.1215, 0.5956], ["O", 0.1429, 0.8586, 0.5853], ["Si", 0.2385, 0.9279, 0.8647], ["Si", 0.9454, 0.1821, 0.7247], ["O", 0.8883, 0.718, 0.9289], ["Si", 0.2708, 0.2386, 0.8386], ["O", 0.8965, 0.3153, 0.631], ["Si", 0.6165, 0.0052, 0.827], ["O", 0.3375, 0.6121, 0.6867], ["Al", 0.1845, 0.6607, 0.8557], ["O", 0.6176, 0.9555, 0.691], ["Si", 0.3478, 0.0251, 0.6934], ["Si", 0.2034, 0.3619, 0.6051], ["O", 0.5101, 0.4291, 0.8258], ["O", 0.6331, 0.4037, 0.5338], ["N", 0.825, 0.8622, 0.675], ["Si", 0.0746, 0.0175, 0.932], ["Si", 0.1552, 0.2727, 0.7619], ["O", 0.664, 0.7728, 0.7289], ["O", 0.111, 0.6451, 0.4644], ["O", 0.4342, 0.091, 0.9302], ["O", 0.0418, 0.039, 0.4889], ["O", 0.5906, 0.8828, 0.809], ["O", 0.0165, 0.9221, 0.7169], ["Si", 0.3623, 0.5686, 0.9165], ["O", 0.524, 0.8547, 0.9369], ["O", 0.3165, 0.6295, 0.8766], ["O", 0.7163, 0.2127, 0.6633], ["O", 0.953, 0.5099, 0.9332], ["Si", 0.8085, 0.314, 0.669], ["O", 0.8099, 0.7031, 0.7832], ["Si", 0.6333, 0.037, 0.5206], ["N", 0.3445, 0.4113, 0.68], ["O", 0.3983, 0.68, 0.9433], ["O", 0.2354, 0.9562, 0.5196], ["O", 0.9007, 0.2601, 0.5511], ["Si", 0.5006, 0.984, 0.9535], ["O", 0.3838, 0.9977, 0.7394], ["O", 0.0798, 0.3485, 0.5851], ["O", 0.2029, 0.2827, 0.6464], ["N", 0.9239, 0.1308, 0.7732], ["O", 0.8203, 0.835, 0.5115], ["O", 0.7325, 0.6504, 0.6607], ["O", 0.1517, 0.009, 0.8896], ["Si", 0.6927, 0.6734, 0.761], ["N", 0.3444, 0.3878, 0.4864], ["O", 0.106, 0.3956, 0.7734], ["O", 0.2868, 0.9734, 0.8223], ["O", 0.3676, 0.8323, 0.5622], ["O", 0.5171, 0.2932, 0.7618], ["Si", 0.0427, 0.6584, 0.6853], ["O", 0.6443, 0.0356, 0.4705], ["Si", 0.6941, 0.0292, 0.9119], ["Al", 0.3392, 0.9122, 0.7783], ["O", 0.9553, 0.5428, 0.796], ["Si", 0.9334, 0.9423, 0.5001], ["Si", 0.7201, 0.8857, 0.7107], ["O", 0.7714, 0.581, 0.5215], ["O", 0.9085, 0.09, 0.6898], ["O", 0.707, 0.1615, 0.7545], ["O", 0.4014, 0.786, 0.7915], ["Si", 0.4661, 0.8572, 0.5288], ["Si", 0.5909, 0.2818, 0.5489], ["O", 0.0804, 0.6547, 0.972], ["Si", 0.8013, 0.8655, 0.5598], ["O", 0.597, 0.3395, 0.9545], ["N", 0.6818, 0.1811, 0.5261], ["O", 0.4179, 0.8382, 0.4812], ["Si", 0.6401, 0.5443, 0.5334], ["O", 0.5896, 0.053, 0.6229], ["O", 0.2588, 0.4904, 0.9366], ["Si", 0.4401, 0.3877, 0.786], ["O", 0.6612, 0.4323, 0.885], ["Si", 0.5194, 0.764, 0.8146], ["O", 0.227, 0.4948, 0.6174], ["N", 0.6326, 0.0418, 0.9598], ["O", 0.9895, 0.6365, 0.5337], ["Si", 0.8181, 0.1532, 0.5487], ["N", 0.2384, 0.1988, 0.5083], ["Si", 0.9358, 0.6606, 0.7734], ["O", 0.5751, 0.7869, 0.5407], ["Si", 0.6095, 0.2125, 0.7833], ["Si", 0.8967, 0.1783, 0.8954], ["Al", 0.1545, 0.08, 0.5229], ["O", 0.2537, 0.3154, 0.8801], ["O", 0.8539, 0.0634, 0.5136], ["O", 0.08, 0.6532, 0.8913], ["O", 0.7015, 0.962, 0.5539], ["Al", 0.9978, 0.4024, 0.9012], ["O", 0.1908, 0.8661, 0.7603], ["O", 0.7815, 0.9192, 0.9102], ["O", 0.5658, 0.5838, 0.4948], ["N", 0.5803, 0.0288, 0.8766], ["O", 0.6115, 0.2617, 0.5969], ["O", 0.1375, 0.7592, 0.6893], ["O", 0.8767, 0.2946, 0.711], ["O", 0.0504, 0.9788, 0.8108], ["O", 0.0276, 0.8336, 0.4985], ["O", 0.7432, 0.4325, 0.6702], ["O", 0.3297, 0.3252, 0.8062], ["O", 0.1681, 0.8134, 0.8422], ["O", 0.4674, 0.4849, 0.9149], ["Si", 0.2395, 0.3472, 0.9275], ["Si", 0.9338, 0.9583, 0.6791], ["Si", 0.9445, 0.3473, 0.5867], ["O", 0.7132, 0.5585, 0.7352], ["Si", 0.2934, 0.2778, 0.6849], ["O", 0.2666, 0.2768, 0.7338], ["O", 0.4149, 0.9433, 0.9906], ["Si", 0.0729, 0.4819, 0.8103], ["O", 0.9579, 0.1419, 0.853], ["O", 0.514, 0.7383, 0.8621], ["Si", 0.2368, 0.8508, 0.5493], ["O", 0.467, 0.2462, 0.5342], ["O", 0.2998, 0.3319, 0.5725], ["O", 0.8862, 0.9265, 0.4513], ["O", 0.0125, 0.7627, 0.7911], ["O", 0.0044, 0.9545, 0.6369], ["O", 0.5639, 0.8232, 0.6261], ["N", 0.1538, 0.1935, 0.8077], ["Si", 0.826, 0.7413, 0.6436], ["Si", 0.0465, 0.9573, 0.5908], ["O", 0.9638, 0.6501, 0.7253], ["O", 0.1042, 0.3381, 0.9363], ["O", 0.835, 0.8589, 0.9859], ["O", 0.5443, 0.1024, 0.8025], ["O", 0.5477, 0.5338, 0.6857], ["Al", 0.6203, 0.7345, 0.5892], ["Si", 0.6743, 0.1585, 0.6211], ["Si", 0.548, 0.9411, 0.6485], ["Si", 0.7942, 0.0677, 0.7741], ["Si", 0.4739, 0.1318, 0.8835], ["Si", 0.8769, 0.8541, 0.9376], ["O", 0.1207, 0.5457, 0.6812], ["O", 0.1673, 0.5799, 0.8131], ["O", 0.0775, 0.2106, 0.7271], ["O", 0.2183, 0.9744, 0.6894], ["Si", 0.0742, 0.7098, 0.5064], ["O", 0.1548, 0.073, 0.9694], ["Si", 0.5954, 0.352, 0.8533], ["O", 0.8874, 0.311, 0.9012], ["Si", 0.5983, 0.4549, 0.9285], ["Si", 0.0004, 0.6358, 0.9294], ["O", 0.9325, 0.9233, 0.5621]]}, "definitions": "The barrier for holes is the channel's valence edge less the insulator's, and that for electrons is the insulator's conduction edge less the channel's. By our own rule, the glass's valence edge passes over one filled level for every 20 anions, which in oxides usually puts it 0.2 to 0.7 eV under the highest, and with nitrogen can put it further. Its conduction edge passes over up to as many empty levels that are spread over fewer than ten atoms.", "run_times": ["r²SCAN and HSE06 on the channel's crystal in our DFT code (8 atoms): 28 s on 16 vCPUs (AMD EPYC).", "melt, quench and vibrations of the glass with PET-MAD, 6 runs (117 atoms): 2,857 to 3,039 s each on 4 vCPUs (AMD EPYC).", "r²SCAN relaxation of the glass in our DFT code, 6 runs (117 atoms): 100 to 266 s each on 16 vCPUs (AMD EPYC, Intel Xeon).", "levels of the glass in our DFT code, once with HSE06 and twice with dielectric-dependent PBE0, 6 runs (117 atoms): 205 to 927 s each on 16 vCPUs (AMD EPYC, Intel Xeon).", "melt and quench of the insulator on the channel with PET-MAD, 10 runs (265 atoms): 880 to 2,311 s each on 16 vCPUs (AMD EPYC, Intel Xeon).", "r²SCAN relaxation of the stack in our DFT code, 10 runs (265 atoms): 203 to 427 s each on 16 vCPUs (AMD EPYC, Intel Xeon)."]}